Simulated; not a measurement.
{"formula": "YAsS", "space_group": "Pnma", "property": "electron–phonon coupling and superconductivity", "method": {"name": "An attempt at harmonic phonons and their coupling to the electrons by linear response in r²SCAN, without spin–orbit coupling", "program": "dft", "known_error": "In our tests on 39 superconductors it gave 0.3 to 5.5 times the measured transition temperature, and typically 1.3 times, on 20 its λ was typically 1.5 times the value inferred from experiment, and a few metals that hardly superconduct, or don't, got transitions of up to 12 K."}, "caution": "The crystal's structure or ground state is in some doubt; see the notes after the results.", "values": {"electron_phonon_coupling_lambda": null, "superconducting_temperature_K": null}, "structure": {"cell": {"a": 17.017, "b": 3.816, "c": 3.847}, "sites": [["Y", "4c", 0.1457, 0.25, 0.2354], ["As", "4c", 0.0013, 0.25, 0.7179], ["S", "4c", 0.313, 0.25, 0.2379]], "relaxed_in": "r²SCAN", "starting_structure": "a calculated one from the Open Quantum Materials Database"}, "ground_state": {"method": "r²SCAN", "program": "dft", "energy_above_hull_meV_per_atom": 0, "magnetic_order": "none"}, "notes_on_the_results": {"notes": ["No value is given. On its mesh of k-points, and without spin–orbit coupling, r²SCAN gives it a gap of about 0.7 eV, so the linear response wasn't started. The crystal may be a semiconductor, or a semimetal whose small pockets that mesh misses.", "The remaining notes are on the crystal's structure and ground state.", "The ground state's bands, in r²SCAN, touch or overlap only slightly, and that functional can close a real gap."]}, "run_times": {"this_property": ["r²SCAN single point, 3 runs (12 atoms): from 10 s (40 k-points) to 25 s (192 k-points) on 4 vCPUs (Intel Xeon), summing to 52 s.", "r²SCAN relaxation (12 atoms, 72 k-points, 5 steps): 19 s on 4 vCPUs (Intel Xeon).", "r²SCAN relaxation (12 atoms, 160 k-points, 5 steps): 13 s on 16 vCPUs (Intel Xeon).", "Together these used 8.2 vCPU-minutes."]}}